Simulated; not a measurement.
{"formula": "YbZn2Sb2", "space_group": "P-3m1", "property": "electron–phonon coupling and superconductivity", "method": {"name": "Harmonic phonons and their coupling to the electrons by linear response in r²SCAN, without spin–orbit coupling, and then the isotropic Eliashberg equations, with an assumed μ* of 0.13, the conventional value (arXiv:cond-mat/9604124), which we take at the phonons' root mean square energy", "program": "dft", "known_error": "In our tests on 39 superconductors it gave 0.3 to 5.5 times the measured transition temperature, and typically 1.3 times, on 20 its λ was typically 1.5 times the value inferred from experiment, and a few metals that hardly superconduct, or don't, got transitions of up to 12 K, but no crystal in those tests has f electrons among its bands."}, "notes": ["The mesh of phonons stands for a supercell 17 Å wide. The electrons' smearing of 0.4 eV, with which the phonons were calculated, can hide a weak charge-density wave. For the sums over the Fermi surface, the phonons and their coupling were interpolated onto a much denser mesh.", "A transition temperature of zero means that none was found down to 0.1 K.", "The remaining notes are on the crystal's structure and ground state.", "r²SCAN binds trivalent Yb too weakly, by about 0.6 eV for each Yb atom beyond its usual error, and divalent YbCl₂ by 0.4, in our tests against measurement."], "caution": "Some of these results are doubtful; see the notes after them.", "values": {"electron_phonon_coupling_lambda": 0.12, "lambda_by_the_element_that_moves": {"Yb": 0.03, "Zn": 0.04, "Sb": 0.05}, "three_lowest_branches_share_of_lambda_percent": 55, "most_strongly_coupled_share_of_the_zone_that_gives_half_of_lambda_percent": 11, "superconducting_temperature_K": 0.0, "superconducting_temperature_at_other_mu_star_K": {"0.10": 0, "0.16": 0}, "superconducting_temperature_anisotropic_K": 0.0, "sommerfeld_coefficient_with_phonon_enhancement_mJ_per_K2_per_mol_of_formula_units": 2.6, "states_of_both_spins_at_fermi_level_per_eV_per_atom": 0.19, "plasma_energy_eV": 1.7, "root_mean_square_fermi_speed_1e6_m_per_s": 0.37, "coupling_weighted_logarithmic_mean_phonon_energy_meV": 6.7, "coupling_weighted_root_mean_square_phonon_energy_meV": 11, "lambda_times_mean_square_phonon_energy_meV2": 14, "phonon_energy_below_which_half_of_lambda_lies_meV": 6.1, "highest_phonon_energy_meV": 22}, "structure": {"cell": {"a": 4.439, "c": 7.192}, "sites": [["Yb", "1a", 0, 0, 0], ["Zn", "2d", "1/3", "2/3", 0.363], ["Sb", "2d", "1/3", "2/3", 0.7459]], "relaxed_in": "r²SCAN+rVV10", "starting_structure": "a calculated one from the Materials Project"}, "ground_state": {"method": "r²SCAN+rVV10", "program": "dft", "energy_above_hull_meV_per_atom": 0, "magnetic_order": "none"}, "notes_on_the_results": {"notes": ["The values aren't for the structure given, but for the one to which it relaxes again in r²SCAN without dispersion forces, where its volume is 1.8% larger.", "The density of states is averaged over much less than 0.1 eV, and a mean over that range differs from it.", "With an eighth of the points on the mesh for the Fermi surface, λ comes out 22% lower. The density of states on the mesh for the Fermi surface is 4% above the converged one, so λ is probably about as much too high. The figure that is given for the states at the Fermi level is the converged one, and not the mesh's. There were 2 runs, in which the phonons' mesh, the k-points and the Fermi surface's mesh stood for supercells of the following widths. At 13, 27 and 80 Å, the interpolated phonons lacked their usual correction, and λ was 0.12. The run at 17, 34 and 102 Å gave this result. At q = (0.5, 0, 0.5) in the reciprocal axes of the cell that is given, where a distortion would double the primitive cell, the phonons are merely interpolated, so an instability there could be missed. The usual correction of the interpolated phonons, from a finer mesh of k-points, couldn't be had, so they are interpolated plainly, which can put λ a fifth or more off.", "r²SCAN treats the f electrons of Yb as ordinary band electrons, which is wrong where they are nearly localised. Their repulsion, which is left out, makes them heavier, and can break pairs or bind them without phonons, so the real heat capacity and transition may be quite different. Semilocal functionals put Yb's filled 4f levels too high, which makes metals of some of its compounds that are really insulators, and this may be one. Spin–orbit coupling is left out, which may matter with Yb.", "The remaining notes are on the crystal's structure and ground state.", "r²SCAN puts ytterbium's filled 4f states too high, which often closes a gap. In that functional the crystal's electrons nearly fill whole bands, so the real one may well be a semiconductor.", "Spin–orbit coupling takes the ground state's density of states at the Fermi level from 0.23 to 1.01 per eV per atom. So large a change may come from a sharp peak, and is then unreliable."]}, "run_times": {"this_property": ["r²SCAN single point, 2 runs (5 atoms): 4 s (100 k-points) and 10 s (847 k-points) on 4 vCPUs (Intel Xeon).", "r²SCAN relaxation (5 atoms, 450 k-points, 5 steps): 16 s on 4 vCPUs (Intel Xeon).", "r²SCAN DFPT electron–phonon coupling with its ground state, Boltzmann resistivity and Eliashberg equations (5 atoms, 144 k-points, 18-point q-mesh, 3,888-point fine k- and q-mesh): 44 min on 16 vCPUs (Intel Xeon).", "r²SCAN DFPT electron–phonon coupling with its ground state, Boltzmann resistivity and Eliashberg equations (5 atoms, 288 k-points, 36-point q-mesh, 7,776-point fine k- and q-mesh): 45 min on 60 vCPUs (AMD EPYC).", "Together these used 57 vCPU-hours."]}}